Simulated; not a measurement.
{"material": "amorphous SiO₂/largely crystalline HfO₂ with an oxide layer of 75% Sc and 25% P", "family": "dipole layers between amorphous silica and largely crystalline hafnia", "design": {"dopant": "P", "codopant": "Sc", "share": 75}, "added_cations_1e14_per_cm2": {"P": 1.81, "Sc": 5.44}, "method": "Learned potentials made this structure. NEP89 quenched the two films, and PET-MAD relaxed them, and then, with every mass set to 25 u, melted the middle of the stack at 5000 K, held it at 3200 K for 4.5 ps, cooled it to 1400 K in 9 ps and then to 100 K, and relaxed it. r²SCAN at 500 eV (PAW, Γ point, dipole correction) then relaxed it for up to 12 steps, towards 0.12 eV/Å. Atoms tagged 0 stayed where the potentials put them, and those tagged 2 moved as one body. The undoped stacks' and crystalline oxides' values were calculated beforehand in the DFT code, with the same PAW files. A threshold shift is the vacuum step of a blank, which is the same stack with a layer of HfO₂, less this stack's. In trials with P alone, no chain of bonds joined the silica to the hafnia in 3 of 16 cells. The shift of such a cell is that of two separate faces with the oxide between them, and not of a bonded gate stack.", "check_against_measurements": "This method missed its check: for six elements, differences between mean shifts were 0.32 V off, where 0.25 was allowed and predicting no change gives 0.44. That supports a large change's direction, and not its size. The other quantities are unchecked. No measured shift was compared for P. Measured with Sc alone, in other stacks: −0.05 V for a whole film of its oxide, with fixed charge taken out (Adachi et al., ECS Transactions 11(4), 157, 2007).", "limits": "There is no silicon channel, gate metal or fixed charge, and the layer was put at the interface by hand. The potentials have no explicit long-range electrostatics. PET-MAD's energies favour large dipoles more than r²SCAN's do, so it probably exaggerates differences between layers. The slab's free faces can set its gap. The melt's height is fixed by an assumed volume for each oxide, which the added thickness mostly repeats.", "note": "This is one small glass. Its step scatters from glass to glass by 0.6 to 1.2 V, depending on the layer, so only the mean of many is a prediction. A state's shares are as the DFT code divides it among the atoms, and another division would give other shares.", "zero_of_the_shifts": "The blank only adds HfO₂ to HfO₂, which should shift nothing, yet its vacuum step lies 0.26 ± 0.05 V from that of the stack with no layer, for an unknown cause. So the zero of these shifts is unsure by about that much, and those from the blank were mostly more negative than the measured ones. This layer's mean shift is negative from the blank and positive from the stack with no layer, so the calculation doesn't show which way it moves a threshold.", "threshold_shift_of_all_cells_V": {"mean": -0.219, "standard_error": 0.077, "cells": 128, "mean_from_the_stack_with_no_layer": 0.046}, "r2SCAN": {"vacuum_step_hafnia_less_silica_eV": -1.785, "slab_gap_eV": 4.068, "highest_filled_state_shares": {"O": 0.94, "Si": 0.01, "Hf": 0.02, "Sc": 0.03, "P": 0.0}, "lowest_empty_state_shares": {"O": 0.41, "Si": 0.0, "Hf": 0.53, "Sc": 0.06, "P": 0.0}, "threshold_shift_V": 0.11, "largest_force_left_eV_per_angstrom": 0.063, "dopants": {"P": {"effective_coordination_number": 3.92, "oxygen_bond_angstrom": 1.536, "share_of_its_oxygens_on_Si": 0.25, "share_of_its_oxygens_on_Hf": 0.38}, "Sc": {"effective_coordination_number": 5.24, "oxygen_bond_angstrom": 2.095, "share_of_its_oxygens_on_Si": 0.2, "share_of_its_oxygens_on_Hf": 0.76}}, "Si_O_Si_bridges": 44, "oxygens_on_one_Si": 8, "O_O_bonds": 0}, "structure_from_the_learned_potentials": {"cell_angstrom": [10.5, 10.5, 29.0], "elements": "O O O Si O O O Si Si Si O O O O Si O O O O O O O O O O Si Si O O O Si Si O Si O O Si O O O Si Si Si O Si O O Si O O O O O O O O Si O Si O O Si Si O Si O Si Si O Si O O O Hf O O Hf O O Hf O O O Hf O O Hf Hf Hf O O Hf Hf O O O Hf Hf O O O O O O O Hf O Hf Hf Hf O O O O O O O Hf O O Hf O O Hf O Hf O O O Hf Hf O Hf O O O O O O O O Hf Hf O Sc Sc O O O Sc Sc O O O O O O Sc P Sc O O O P O O", "tags": "1001110110101101100000101001101011100010000010100111001000101100001101112212211111121222211122112122221221111212122211112211211111112121122221211111111111111111111111", "positions_angstrom": [[8.204, 10.158, 11.807], [8.244, 7.063, 5.056], [1.873, 1.411, 6.875], [3.504, 5.5, 10.838], [2.983, 5.486, 12.366], [2.392, 6.352, 10.053], [1.326, 9.439, 7.144], [6.62, 6.147, 10.672], [9.837, 2.66, 9.497], [7.905, 9.722, 8.351], [7.149, 2.179, 12.088], [9.821, 8.393, 6.334], [7.073, 7.617, 11.273], [9.716, 1.722, 12.51], [4.308, 3.884, 6.264], [1.835, 2.061, 12.875], [5.812, 3.163, 9.971], [9.495, 9.501, 8.681], [7.973, 9.884, 5.14], [5.726, 4.216, 5.541], [7.394, 2.097, 5.408], [3.8, 10.243, 7.369], [7.905, 1.911, 16.002], [7.485, 3.846, 7.457], [7.352, 5.897, 9.227], [7.238, 3.66, 5.845], [0.405, 1.994, 6.624], [0.613, 2.655, 10.5], [6.964, 4.857, 11.622], [1.698, 5.361, 7.611], [4.542, 10.019, 13.152], [2.68, 9.256, 7.992], [3.373, 4.014, 10.238], [2.024, 9.57, 11.194], [8.718, 1.648, 10.098], [7.784, 0.582, 7.47], [1.443, 4.853, 6.08], [3.001, 4.612, 5.57], [4.431, 0.877, 14.095], [8.394, 4.509, 5.066], [8.338, 4.94, 8.315], [3.43, 1.327, 7.265], [1.965, 6.646, 8.55], [0.536, 7.417, 8.607], [6.97, 9.259, 11.215], [4.382, 4.26, 7.868], [9.309, 4.184, 9.358], [0.031, 8.687, 7.737], [7.431, 8.528, 7.313], [2.446, 9.446, 9.634], [3.228, 9.927, 12.185], [5.713, 9.829, 12.045], [0.649, 3.451, 5.988], [0.347, 5.81, 5.277], [6.931, 9.664, 9.63], [4.195, 2.248, 6.177], [9.213, 5.822, 5.592], [9.158, 5.789, 7.219], [6.197, 3.389, 11.568], [9.852, 1.128, 5.744], [4.855, 3.378, 12.428], [0.7, 1.698, 11.828], [8.248, 0.815, 5.917], [3.086, 7.684, 7.931], [8.273, 8.459, 5.897], [10.147, 2.132, 8.02], [2.947, 5.711, 13.944], [4.392, 3.32, 9.204], [3.798, 1.894, 8.737], [8.415, 1.271, 11.658], [4.331, 6.048, 14.641], [4.974, 6.158, 10.595], [9.308, 1.079, 21.668], [5.385, 9.915, 22.369], [5.229, 6.224, 19.843], [4.111, 2.773, 23.567], [5.584, 6.236, 22.056], [8.759, 4.852, 15.642], [9.618, 8.009, 20.989], [0.004, 4.242, 19.477], [0.852, 5.627, 16.726], [0.641, 8.178, 17.988], [8.426, 10.192, 19.622], [3.004, 7.798, 23.313], [2.326, 4.41, 14.675], [1.216, 4.449, 21.874], [5.478, 2.703, 22.026], [7.938, 1.036, 23.205], [0.546, 6.445, 21.856], [7.346, 7.648, 18.672], [3.552, 6.314, 17.143], [6.631, 0.905, 19.358], [2.764, 4.452, 23.176], [3.565, 9.753, 23.762], [9.27, 4.053, 21.301], [6.552, 4.568, 17.7], [0.146, 2.647, 22.133], [9.87, 1.172, 18.748], [6.183, 8.184, 22.858], [7.033, 6.023, 23.554], [3.97, 4.356, 21.531], [6.498, 4.421, 21.649], [3.872, 3.307, 17.471], [8.898, 9.557, 23.167], [1.31, 8.394, 22.404], [9.877, 6.4, 15.701], [5.06, 3.246, 15.273], [2.045, 9.838, 18.258], [7.143, 5.766, 19.338], [8.159, 7.658, 22.728], [7.451, 6.724, 21.105], [9.307, 2.706, 23.686], [5.384, 2.504, 19.904], [1.633, 2.782, 23.739], [1.734, 6.207, 23.617], [1.288, 0.79, 22.198], [8.941, 7.726, 16.762], [4.868, 8.131, 19.333], [8.121, 2.249, 18.836], [0.648, 6.143, 19.885], [10.395, 9.886, 21.605], [4.038, 7.826, 21.655], [0.406, 10.046, 19.662], [4.508, 1.657, 16.208], [6.322, 0.093, 23.944], [3.469, 2.848, 19.366], [5.675, 9.68, 20.224], [0.483, 2.347, 20.057], [5.733, 0.974, 17.615], [9.315, 8.521, 18.822], [8.262, 3.595, 17.106], [6.038, 6.925, 16.056], [8.07, 4.349, 23.052], [2.715, 9.516, 16.373], [6.601, 0.974, 21.64], [8.899, 5.077, 18.598], [5.108, 8.787, 17.454], [6.832, 2.788, 23.535], [9.463, 6.082, 23.064], [3.988, 0.976, 21.691], [4.189, 6.064, 23.575], [4.14, 7.87, 15.85], [2.863, 1.172, 23.337], [0.691, 0.563, 17.335], [1.239, 0.363, 15.41], [3.499, 2.764, 13.65], [2.181, 7.185, 14.195], [9.734, 0.516, 15.083], [1.049, 9.369, 14.077], [5.054, 5.02, 16.354], [1.888, 6.575, 18.285], [7.365, 10.008, 15.27], [2.488, 1.957, 15.709], [10.291, 3.101, 17.612], [8.652, 10.383, 17.297], [2.92, 8.223, 19.165], [10.295, 7.179, 13.793], [1.808, 3.738, 16.677], [1.035, 8.018, 13.456], [7.028, 8.442, 16.638], [2.994, 1.045, 18.85], [4.627, 8.826, 14.213], [0.88, 0.176, 11.266], [8.424, 0.455, 15.832], [1.339, 8.164, 11.934], [1.98, 4.252, 18.761]]}, "structure_after_r2SCAN": {"cell_angstrom": [10.5, 10.5, 29.0], "elements": "O O O Si O O O Si Si Si O O O O Si O O O O O O O O O O Si Si O O O Si Si O Si O O Si O O O Si Si Si O Si O O Si O O O O O O O O Si O Si O O Si Si O Si O Si Si O Si O O O Hf O O Hf O O Hf O O O Hf O O Hf Hf Hf O O Hf Hf O O O Hf Hf O O O O O O O Hf O Hf Hf Hf O O O O O O O Hf O O Hf O O Hf O Hf O O O Hf Hf O Hf O O O O O O O O Hf Hf O Sc Sc O O O Sc Sc O O O O O O Sc P Sc O O O P O O", "tags": "1001110110101101100000101001101011100010000010100111001000101100001101112212211111121222211122112122221221111212122211112211211111112121122221211111111111111111111111", "positions_angstrom": [[8.263, 10.154, 11.781], [8.244, 7.063, 5.056], [1.873, 1.411, 6.875], [3.546, 5.513, 10.788], [3.051, 5.549, 12.314], [2.401, 6.338, 10.037], [1.326, 9.439, 7.144], [6.646, 6.161, 10.657], [9.867, 2.669, 9.504], [7.905, 9.722, 8.351], [7.142, 2.174, 12.064], [9.821, 8.393, 6.334], [7.094, 7.628, 11.272], [9.69, 1.754, 12.513], [4.308, 3.884, 6.264], [1.772, 1.992, 13.027], [5.836, 3.165, 9.943], [9.495, 9.501, 8.681], [7.973, 9.884, 5.14], [5.726, 4.216, 5.541], [7.394, 2.097, 5.408], [3.8, 10.243, 7.369], [8.254, 2.016, 15.891], [7.485, 3.846, 7.457], [7.375, 5.916, 9.217], [7.238, 3.66, 5.845], [0.405, 1.994, 6.624], [0.63, 2.663, 10.545], [6.981, 4.866, 11.6], [1.698, 5.361, 7.611], [4.626, 10.117, 13.053], [2.68, 9.256, 7.992], [3.396, 4.013, 10.23], [2.102, 9.665, 11.167], [8.742, 1.658, 10.094], [7.784, 0.582, 7.47], [1.443, 4.853, 6.08], [3.001, 4.612, 5.57], [4.55, 0.939, 14.034], [8.394, 4.509, 5.066], [8.338, 4.94, 8.315], [3.43, 1.327, 7.265], [1.965, 6.646, 8.55], [0.536, 7.417, 8.607], [7.024, 9.267, 11.191], [4.382, 4.26, 7.868], [9.324, 4.188, 9.355], [0.031, 8.687, 7.737], [7.431, 8.528, 7.313], [2.468, 9.509, 9.611], [3.309, 10.15, 12.094], [5.779, 9.926, 11.949], [0.649, 3.451, 5.988], [0.347, 5.81, 5.277], [6.94, 9.666, 9.619], [4.195, 2.248, 6.177], [9.213, 5.822, 5.592], [9.158, 5.789, 7.219], [6.219, 3.4, 11.537], [9.852, 1.128, 5.744], [4.863, 3.413, 12.376], [0.684, 1.7, 11.88], [8.248, 0.815, 5.917], [3.086, 7.684, 7.931], [8.273, 8.459, 5.897], [10.147, 2.132, 8.02], [3.151, 5.782, 13.878], [4.409, 3.313, 9.194], [3.798, 1.894, 8.737], [8.417, 1.277, 11.643], [4.564, 6.126, 14.493], [5.006, 6.172, 10.533], [9.663, 1.256, 21.494], [5.739, 10.092, 22.195], [5.552, 6.397, 19.679], [4.465, 2.95, 23.392], [5.938, 6.413, 21.882], [9.047, 4.937, 15.482], [9.967, 8.189, 20.832], [0.32, 4.409, 19.313], [1.105, 5.742, 16.647], [0.941, 8.353, 17.813], [8.775, 10.361, 19.494], [3.359, 7.976, 23.139], [2.548, 4.483, 14.619], [1.571, 4.626, 21.699], [5.832, 2.88, 21.852], [8.292, 1.213, 23.03], [0.901, 6.622, 21.682], [7.653, 7.822, 18.504], [3.819, 6.411, 16.983], [6.971, 1.063, 19.207], [3.118, 4.629, 23.002], [3.92, 9.93, 23.587], [9.62, 4.221, 21.13], [6.856, 4.716, 17.529], [0.5, 2.824, 21.959], [10.216, 1.332, 18.586], [6.538, 8.361, 22.684], [7.387, 6.2, 23.379], [4.325, 4.533, 21.356], [6.853, 4.598, 21.475], [4.205, 3.455, 17.344], [9.253, 9.734, 22.992], [1.664, 8.571, 22.229], [10.158, 6.476, 15.557], [5.35, 3.312, 15.138], [2.352, 10.009, 18.056], [7.453, 5.94, 19.152], [8.514, 7.835, 22.554], [7.806, 6.889, 20.924], [9.661, 2.883, 23.512], [5.725, 2.671, 19.736], [1.988, 2.959, 23.564], [2.089, 6.384, 23.443], [1.643, 0.967, 22.024], [9.232, 7.806, 16.595], [5.182, 8.302, 19.178], [8.456, 2.396, 18.68], [0.949, 6.31, 19.716], [10.75, 10.063, 21.43], [4.392, 8.003, 21.48], [0.75, 10.232, 19.493], [4.779, 1.767, 16.122], [6.676, 0.27, 23.77], [3.8, 3.005, 19.227], [5.997, 9.852, 20.056], [0.829, 2.517, 19.89], [6.074, 1.097, 17.475], [9.617, 8.701, 18.632], [8.552, 3.723, 16.967], [6.303, 7.036, 15.871], [8.425, 4.526, 22.877], [3.044, 9.688, 16.209], [6.956, 1.152, 21.465], [9.195, 5.212, 18.443], [5.424, 8.909, 17.285], [7.186, 2.965, 23.36], [9.817, 6.259, 22.89], [4.342, 1.154, 21.516], [4.544, 6.241, 23.401], [4.413, 7.965, 15.732], [3.218, 1.349, 23.163], [0.991, 0.721, 17.14], [1.52, 0.534, 15.181], [3.54, 2.788, 13.62], [2.324, 7.206, 14.183], [10.015, 0.584, 14.929], [1.268, 9.4, 14.03], [5.336, 5.094, 16.175], [2.182, 6.741, 18.131], [7.63, 10.145, 15.138], [2.767, 2.111, 15.629], [10.613, 3.249, 17.465], [8.973, 10.453, 17.154], [3.237, 8.401, 18.982], [10.465, 7.253, 13.642], [2.074, 3.856, 16.604], [1.234, 8.064, 13.39], [7.324, 8.538, 16.46], [3.327, 1.217, 18.638], [4.702, 8.854, 14.017], [0.888, 0.191, 11.296], [8.722, 0.552, 15.699], [1.58, 8.208, 11.885], [2.312, 4.409, 18.644]]}, "run_times": ["melt and quench of 2 cells with the learned potential PET-MAD, 64 runs (166 atoms): 2,189 to 5,757 s each on 4 vCPUs (AMD EPYC, Intel Xeon).", "r²SCAN relaxation, 128 runs (166 atoms): 149 to 872 s each on 16 vCPUs (AMD EPYC, Intel Xeon).", "HSE06 single point, 4 runs (166 atoms): 520 to 951 s each on 16 vCPUs (AMD EPYC, Intel Xeon)."]}